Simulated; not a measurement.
{"formula": "RbTc(PO4)2", "space_group": "C2/m", "property": "magnetic ground state among collinear orders", "method": {"name": "r²SCAN", "program": "dft", "known_error": "On oxides and halides that come out as metals without a U in our tests, it told rightly whether a magnet has a net moment or is an antiferromagnet in 25 of 44, and gave moments to 32 of 38 that have no magnetic order. Its competing phases and elements may have used any of our builds. Put on one zero, their energies agreed within 0.13 meV per atom in nine of ten, but about one magnetic run in fifty ended in another state."}, "notes": ["The moments are spins alone, and a site's is that within a sphere whose radius is about 0.4 of its atom's shortest bond. That holds only a third to three quarters of a 4d or 5d ion's spin.", "A label such as O1 counts that element's sites, in the structure's order.", "The polarisation is averaged over about 0.1 eV.", "Without a U, r²SCAN can turn an insulating oxide or halide with moments into a metal.", "r²SCAN can give a metal moments that are too large, or that the real one lacks, and can choose the wrong order."], "caution": "Some of these results are doubtful; see the notes after them.", "values": {"magnetic_order": "ferromagnetic", "kind_of_order_is_decided_in_this_method": false, "net_moment_μB_per_formula_unit": 2.0, "magnetisation_T": 0.13, "site_moments_μB": {"Tc": 1.19, "O1": 0.04}, "spin_polarisation_at_fermi_level_percent": 100, "whole_band_gap_of_the_insulating_spin_eV": 2.05, "list_of_orders": [{"order": "spins opposed in none of the Tc–Tc pairs at 4.88 Å, none at 5.21 Å and all at 8.34 Å", "energy_meV_per_magnetic_atom": 0.0}, {"order": "parallel spins", "energy_meV_per_magnetic_atom": 0}, {"order": "spins opposed in half of the Tc–Tc pairs at 4.88 Å, none at 5.21 Å and none at 8.34 Å", "energy_meV_per_magnetic_atom": 14.8}, {"order": "spins opposed in all of the Tc–Tc pairs at 4.88 Å, none at 5.21 Å and none at 8.34 Å", "energy_meV_per_magnetic_atom": 59}]}, "structure": {"cell": {"a": 8.264, "b": 5.206, "c": 8.338, "beta": 94.8}, "sites": [["Rb", "2a", 0, 0, 0], ["Tc", "2c", 0, 0, 0.5], ["P", "4i", 0.3677, 0, 0.692], ["O", "4i", 0.2321, 0, 0.5511], ["O", "4i", 0.3146, 0, 0.8569], ["O", "8j", 0.0234, 0.2616, 0.3372]], "relaxed_in": "r²SCAN", "starting_structure": "a calculated one from the Alexandria database"}, "ground_state": {"method": "r²SCAN", "program": "dft", "energy_above_hull_meV_per_atom": 28}, "notes_on_the_results": {"notes": ["By their coarse meshes of k-points, the list's energies can be several meV off.", "The magnetic order is undecided, since the lowest states are too close to rank with confidence. One of them has opposed spins and no net moment, and the values are for another.", "This is the lowest state found from eight collinear starts. The list's distances and energies, per Tc, are from rougher runs with fewer k-points, on the structure relaxed from parallel spins. With the full k-points, and relaxed only where that promised a gain, the best other state lies within 0.1 meV per Tc of it. The list leaves out further states, from +61 up.", "The ground state's Fermi level lies about 0.5 eV below a gap of about 0.5 eV, with 1 hole between them for every 12 atoms. It is a half-metal, with its gap in the minority spin."]}}